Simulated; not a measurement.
{"formula": "Ca2Pd6Sn", "space_group": "C2/m", "property": "electric field gradients and quadrupole couplings", "method": {"name": "r²SCAN", "program": "our DFT code", "known_error": "In our tests on 74 crystals, 83 quadrupole couplings of various elements lay typically 10% from the measured ones, and within 25% four times in five, though small ones can be far off."}, "notes": ["The gradients are for atoms at rest. Vzz is the tensor's principal value of largest size. A coupling is the size of eQVzz/h, for the isotope's tabulated quadrupole moment Q (Stone, IAEA, INDC(NDS)-0833, 2021). A site's number counts its element's sites in the structure's order.", "Spin–orbit coupling is left out, which can move the gradients at and beside Sn. In our tests it moved some heavy elements' by next to nothing, and Bi's in Bi₂Se₃ by over half."], "caution": "Some of these results are doubtful; see the notes after them.", "structure": {"cell": {"a": 9.824, "b": 5.687, "c": 6.342, "beta": 104.24}, "sites": [["Ca", "4i", 0.358, 0, 0.1623], ["Pd", "4i", 0.1182, 0, 0.6782], ["Pd", "8j", 0.1382, 0.2613, 0.322], ["Sn", "2a", 0, 0, 0]], "relaxed_in": "r²SCAN", "starting_structure": "a calculated one from the Alexandria database"}, "values": {"sites": {"Ca": {"Vzz_1e21_V_per_m2": 1.06, "asymmetry": 0.11, "Vzz_axis": "at 78° to its shortest bond (to Pd)", "isotope": "43Ca", "quadrupole_coupling_size_MHz": 1.05, "highest_NQR_line_MHz": 0.225}, "Pd1": {"Vzz_1e21_V_per_m2": -5.81, "asymmetry": 0.56, "isotope": "105Pd", "quadrupole_coupling_size_MHz": 92.7, "highest_NQR_line_MHz": 26.4}, "Pd2": {"Vzz_1e21_V_per_m2": -8.16, "asymmetry": 0.47, "isotope": "105Pd", "quadrupole_coupling_size_MHz": 130, "highest_NQR_line_MHz": 37.6}, "Sn": {"Vzz_1e21_V_per_m2": -15.3, "asymmetry": 0.13}}}, "ground_state": {"method": "r²SCAN", "program": "our DFT code", "energy_above_hull_meV_per_atom": 38, "magnetic_order": "none"}, "notes_on_the_results": {"notes": ["The gradient at Pd1 and Pd2 is what is left of large parts that cancel. In our repeats of gradients over 0.3 × 10²¹ V/m² that passed our other checks, our DFT code's and VASP's sizes differed by over a quarter at 3 of 36 sites of Pd and 12 of 55 of Pt.", "At Pd1, Pd2 and Sn, a coarser mesh of k-points may change the gradient by up to a quarter, or by 0.04 × 10²¹ V/m² where it is small."]}, "run_times": {"this_property": ["Our DFT code, r²SCAN single point with electric field gradients, 2 runs (9 atoms): 19 s (1,089 k-points) and 45 s (2,475 k-points) on 16 vCPUs (AMD EPYC)."]}}